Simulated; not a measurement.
{"formula": "MgFe2B4", "space_group": "Immm", "property": "orbital make-up of the electronic states", "method": {"name": "r²SCAN, with Löwdin's projections of the states", "program": "our DFT code", "known_error": "In our tests on 61 crystals, our DFT code and VASP agreed within 0.05 eV on a centre and 1 point on a share nine times in ten, but another choice of orbitals often changes a share by 10 to 60% of itself, and typically moves a centre by 0.1 eV, or by 0.3 for an early metal's d and 0.7 for a metal's p."}, "notes": ["Our DFT code projects the states on free atoms' orbitals, made orthogonal by Löwdin's method, and our own script averages over energy, so counts and shares are approximate.", "A shell's centre is the mean energy of the middle 80% of its filled states, over all its element's atoms, and its marks are the means around their 10% and 90% points. Its count includes its share of the bonds, so a formally empty shell has one too.", "Energies are from the Fermi level, and states are counted down to −12 eV, or −17 for B 2p. A shell may have gaps between its marks, so its centre is a mean and needn't be a level. Weight in a distant band can pull a mark far out, and the centre too.", "Densities of states are of both spins, and are converged to about 5%, except beside narrow peaks and in dips. Those at the Fermi level are averaged over about 0.1 eV, so beside a steep edge they take in its tail.", "The rest of the states lies in shells that aren't named, such as most elements' outer s, or in no orbital, as between the atoms. Most metals' empty p shells aren't projected on, so their neighbours' counts and shares take in part of that weight.", "The remaining notes are on the crystal's structure and ground state.", "r²SCAN puts the magnetic metals Cr, Fe and Co too low in energy beside many of their compounds, so one that has been made can seem unstable, most of all where that element is among its competing phases.", "r²SCAN can give a metal moments that are too large, or that the real one lacks, and can choose the wrong order."], "structure": {"cell": {"a": 2.993, "b": 3.115, "c": 12.739}, "sites": [["Mg", "2a", 0, 0, 0], ["Fe", "4j", 0.5, 0, 0.1904], ["B", "4i", 0, 0, 0.4277], ["B", "4j", 0.5, 0, 0.3563]], "relaxed_in": "r²SCAN", "starting_structure": "a calculated one from the Alexandria database"}, "values": {"filled_shells": {"Fe 3d": {"electrons_per_atom": 6.7, "centre_eV": -3.13, "lower_mark_eV": -5.6, "upper_mark_eV": -1.0}, "B 2p": {"electrons_per_atom": 2.8, "centre_eV": -4.98, "lower_mark_eV": -9.8, "upper_mark_eV": -1.6}}, "states_at_the_fermi_level_per_eV_per_atom": 0.25, "mean_states_per_eV_per_atom_in_ranges_from_the_fermi_level": {"−1.5 to 0 eV": 0.33, "−0.3 to 0 eV": 0.23, "0 to 0.3 eV": 0.24, "0 to 1.5 eV": 0.49}, "shares_at_the_fermi_level_percent": {"Fe 3d": 73, "B 2p": 21, "the rest": 5}, "states_at_the_fermi_level_per_eV_per_atom_of_its_element": {"Fe 3d": 0.65, "B 2p": 0.094}}, "ground_state": {"method": "r²SCAN", "program": "our DFT code", "energy_above_hull_meV_per_atom": 74, "magnetic_order": "antiferromagnetic"}, "notes_on_the_results": {"notes": ["Within 1.5 eV of the Fermi level the density of states, per eV and atom and averaged over about 0.1 eV, is highest (0.70) at +0.45 eV. Within 1.5 eV of the Fermi level it is lowest (0.21) at +0.15 eV."]}, "run_times": {"this_property": ["Our DFT code, r²SCAN single point with density of states (14 atoms, 396 k-points, 2,772-point k-mesh for the density of states, spin-polarised): 32 s on 16 vCPUs (Intel Xeon)."]}}